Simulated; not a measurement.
{"material": "amorphous La₀.₉Nb₀.₁O₁.₆ on GaN", "family": "amorphous insulators on GaN and silicon carbide", "design": {"channel": "GaN", "host": "La", "guest": "Nb", "share": 0.1, "nitrogen": 0}, "what": "one periodic stack of amorphous La₀.₉Nb₀.₁O₁.₆ and GaN(0001), with two interfaces", "formula": "Ga120La34Nb4H18N120O70", "method": "Quenched from the melt with the learned potential PET-MAD, and partly relaxed in r²SCAN with the channel's inner planes held. The barriers use this stack's line-up, HSE06 edges for the channel, and dielectric-dependent PBE0 edges for the vibrating glass. The channel is two mirrored halves, whose backs are capped with hydrogen and face each other across a gap.", "check_against_measurements": {"summary": "Barriers for holes were compared with 18 photoemission values from three groups, mostly of simple oxides on GaN. A change of insulator within one group's values was 0.63 eV off, against 1.03 eV for predicting no change, but among the metal oxides alone it was hardly better than predicting no change. Barriers for electrons failed the same check (1.6 eV off, no better than no change), and oxynitrides, the interface's own dipole and the other properties are unchecked.", "properties": {"barrier for holes": {"bar": "missed, with an error in a change of 0.63 eV, where 0.5 was allowed and predicting no change gives 1.03", "least_change_taken_as_resolved": "0.65 eV"}}, "failed": {"barrier for electrons": "an error in a change of 1.63 eV, against a bar of 0.50 and 1.60 for predicting no change"}}, "known_limit": "Against 12 measured cases on GaN and SiC, ten of this method's conduction edges were within about 0.8 eV, as often high as low. MgO's was about 3 eV too low, and that of an oxide of Al and Ti 1.5 eV too high. So a change in the barrier for electrons between insulators was no better than predicting none.", "caveats": ["By our own rule, a cell is partly crystallised if its cations' strongest Bragg peak is over half a perfect crystal's. Glassy ones have 0.15 to 0.4 of it, and some lie between.", "The hybrid's gaps of these glasses can miss those of real films by about 2 eV either way. Silica's is 9.9 eV against a measured 8.9 (Afanas'ev and Stesmans, 2000), and MgO's barriers on GaN are 2.3 eV for holes and 0.1 for electrons, against a measured 1.2 and 2.8 (Supardan and colleagues, 2019)."], "against_photoemission": "This very pair wasn't compared. In the check's La₂O₃ on GaN, the barrier for holes is 0.97 eV below one group's measured value. This design may miss by another amount.", "quench_ps": 13.8, "partly_crystallised": false, "strongest_bragg_peak_of_the_cations": 0.358, "barriers_ev": {"electrons": 1.636, "holes": 0.306}, "r2scan_gap_at_one_k_point_ev": 1.958, "largest_force_left_ev_angstrom": 0.17, "structure_from_learned_potential": {"lattice_angstrom": [[9.567, 5.524, 0.0], [-9.567, 5.524, 0.0], [0.0, 0.0, 48.04]], "sites_fractional": [["Ga", 0.0041, 0.5027, 0.5874], ["Ga", 0.167, 0.836, 0.5773], ["Ga", 0.996, 0.9998, 0.5847], ["Ga", 0.1635, 0.3341, 0.5853], ["Ga", 0.3411, 0.6717, 0.5861], ["Ga", 0.3269, 0.1714, 0.5844], ["Ga", 0.5029, 0.504, 0.5718], ["Ga", 0.6691, 0.8342, 0.5859], ["Ga", 0.4855, 0.0008, 0.5839], ["Ga", 0.6571, 0.3447, 0.5838], ["Ga", 0.8347, 0.6659, 0.5864], ["Ga", 0.8281, 0.1705, 0.5854], ["N", 0.1708, 0.669, 0.5721], ["N", 0.3264, 0.0073, 0.5689], ["N", 0.16, 0.1672, 0.5709], ["N", 0.3317, 0.5013, 0.5702], ["N", 0.5026, 0.8389, 0.5714], ["N", 0.4914, 0.331, 0.5677], ["N", 0.6731, 0.6708, 0.5703], ["N", 0.8316, 0.0039, 0.5715], ["N", 0.6586, 0.1718, 0.5727], ["N", 0.8371, 0.5027, 0.5718], ["N", 0.9976, 0.8337, 0.5707], ["N", 0.9985, 0.3359, 0.5718], ["Ga", 0.1667, 0.6647, 0.53], ["Ga", 0.3341, 0.0022, 0.5286], ["Ga", 0.1657, 0.1667, 0.5304], ["Ga", 0.3291, 0.4996, 0.5289], ["Ga", 0.5007, 0.834, 0.5307], ["Ga", 0.4992, 0.3298, 0.5277], ["Ga", 0.6716, 0.6714, 0.5288], ["Ga", 0.8333, 0.0013, 0.5307], ["Ga", 0.6661, 0.1672, 0.5309], ["Ga", 0.8348, 0.5006, 0.5309], ["Ga", 0.9984, 0.8339, 0.5295], ["Ga", 0.9992, 0.3333, 0.5308], ["N", 0.0, 0.5, 0.5167], ["N", 0.1667, 0.8333, 0.5167], ["N", 0.0, 0.0, 0.5167], ["N", 0.1667, 0.3333, 0.5167], ["N", 0.3333, 0.6667, 0.5167], ["N", 0.3333, 0.1667, 0.5167], ["N", 0.5, 0.5, 0.5167], ["N", 0.6667, 0.8333, 0.5167], ["N", 0.5, 0.0, 0.5167], ["N", 0.6667, 0.3333, 0.5167], ["N", 0.8333, 0.6667, 0.5167], ["N", 0.8333, 0.1667, 0.5167], ["Ga", 0.0, 0.5, 0.4759], ["Ga", 0.1667, 0.8333, 0.4759], ["Ga", 0.0, 0.0, 0.4759], ["Ga", 0.1667, 0.3333, 0.4759], ["Ga", 0.3333, 0.6667, 0.4759], ["Ga", 0.3333, 0.1667, 0.4759], ["Ga", 0.5, 0.5, 0.4759], ["Ga", 0.6667, 0.8333, 0.4759], ["Ga", 0.5, 0.0, 0.4759], ["Ga", 0.6667, 0.3333, 0.4759], ["Ga", 0.8333, 0.6667, 0.4759], ["Ga", 0.8333, 0.1667, 0.4759], ["N", 0.1667, 0.6667, 0.4626], ["N", 0.3333, 1.0, 0.4626], ["N", 0.1667, 0.1667, 0.4626], ["N", 0.3333, 0.5, 0.4626], ["N", 0.5, 0.8333, 0.4626], ["N", 0.5, 0.3333, 0.4626], ["N", 0.6667, 0.6667, 0.4626], ["N", 0.8333, 1.0, 0.4626], ["N", 0.6667, 0.1667, 0.4626], ["N", 0.8333, 0.5, 0.4626], ["N", 0.0, 0.8333, 0.4626], ["N", 1.0, 0.3333, 0.4626], ["Ga", 0.1667, 0.6667, 0.4219], ["Ga", 0.3333, 1.0, 0.4219], ["Ga", 0.1667, 0.1667, 0.4219], ["Ga", 0.3333, 0.5, 0.4219], ["Ga", 0.5, 0.8333, 0.4219], ["Ga", 0.5, 0.3333, 0.4219], ["Ga", 0.6667, 0.6667, 0.4219], ["Ga", 0.8333, 1.0, 0.4219], ["Ga", 0.6667, 0.1667, 0.4219], ["Ga", 0.8333, 0.5, 0.4219], ["Ga", 0.0, 0.8333, 0.4219], ["Ga", 1.0, 0.3333, 0.4219], ["N", 0.0, 0.5, 0.4085], ["N", 0.1667, 0.8333, 0.4085], ["N", 0.0, 0.0, 0.4085], ["N", 0.1667, 0.3333, 0.4085], ["N", 0.3333, 0.6667, 0.4085], ["N", 0.3333, 0.1667, 0.4085], ["N", 0.5, 0.5, 0.4085], ["N", 0.6667, 0.8333, 0.4085], ["N", 0.5, 0.0, 0.4085], ["N", 0.6667, 0.3333, 0.4085], ["N", 0.8333, 0.6667, 0.4085], ["N", 0.8333, 0.1667, 0.4085], ["Ga", 0.0, 0.5, 0.3678], ["Ga", 0.1667, 0.8333, 0.3678], ["Ga", 0.0, 0.0, 0.3678], ["Ga", 0.1667, 0.3333, 0.3678], ["Ga", 0.3333, 0.6667, 0.3678], ["Ga", 0.3333, 0.1667, 0.3678], ["Ga", 0.5, 0.5, 0.3678], ["Ga", 0.6667, 0.8333, 0.3678], ["Ga", 0.5, 0.0, 0.3678], ["Ga", 0.6667, 0.3333, 0.3678], ["Ga", 0.8333, 0.6667, 0.3678], ["Ga", 0.8333, 0.1667, 0.3678], ["N", 0.1667, 0.6667, 0.3545], ["N", 0.3333, 1.0, 0.3545], ["N", 0.1667, 0.1667, 0.3545], ["N", 0.3333, 0.5, 0.3545], ["N", 0.5, 0.8333, 0.3545], ["N", 0.5, 0.3333, 0.3545], ["N", 0.6667, 0.6667, 0.3545], ["N", 0.8333, 1.0, 0.3545], ["N", 0.6667, 0.1667, 0.3545], ["N", 0.8333, 0.5, 0.3545], ["N", 0.0, 0.8333, 0.3545], ["N", 1.0, 0.3333, 0.3545], ["H", 0.3333, 1.0, 0.3332], ["H", 0.1667, 0.1667, 0.3332], ["H", 0.3333, 0.5, 0.3332], ["H", 0.5, 0.8333, 0.3332], ["H", 0.6667, 0.6667, 0.3332], ["H", 0.6667, 0.1667, 0.3332], ["H", 0.8333, 0.5, 0.3332], ["H", 0.0, 0.8333, 0.3332], ["H", 1.0, 0.3333, 0.3332], ["Ga", 0.0119, 0.4965, 0.9994], ["Ga", 0.1626, 0.8329, 0.9985], ["Ga", 0.9848, 0.9912, 0.9988], ["Ga", 0.1646, 0.3213, 0.9983], ["Ga", 0.3287, 0.6658, 0.0009], ["Ga", 0.3337, 0.1624, 1.0], ["Ga", 0.4984, 0.5035, 0.9961], ["Ga", 0.6721, 0.8365, 0.0134], ["Ga", 0.5065, 0.9968, 0.9991], ["Ga", 0.6692, 0.3326, 0.0057], ["Ga", 0.8358, 0.6602, 0.9957], ["Ga", 0.8309, 0.1809, 0.0018], ["N", 0.1667, 0.671, 0.014], ["N", 0.3368, 0.9967, 0.012], ["N", 0.1618, 0.1546, 0.0124], ["N", 0.3302, 0.495, 0.0117], ["N", 0.4995, 0.8296, 0.0154], ["N", 0.5017, 0.3381, 0.0117], ["N", 0.6701, 0.6646, 0.0122], ["N", 0.833, 0.0115, 0.0153], ["N", 0.6594, 0.1639, 0.0156], ["N", 0.8398, 0.498, 0.0122], ["N", 0.9933, 0.8286, 0.0122], ["N", 0.0073, 0.3313, 0.0146], ["Ga", 0.1663, 0.6677, 0.0541], ["Ga", 0.3333, 0.9989, 0.0533], ["Ga", 0.1658, 0.1654, 0.0534], ["Ga", 0.3323, 0.4987, 0.0531], ["Ga", 0.496, 0.833, 0.0559], ["Ga", 0.4987, 0.3338, 0.054], ["Ga", 0.6671, 0.6611, 0.0545], ["Ga", 0.8382, 0.0057, 0.056], ["Ga", 0.6655, 0.1649, 0.0556], ["Ga", 0.8365, 0.5016, 0.0539], ["Ga", 0.9994, 0.8327, 0.0531], ["Ga", 0.0023, 0.3342, 0.0544], ["N", 0.0, 0.5, 0.0674], ["N", 0.1667, 0.8333, 0.0674], ["N", 0.0, 0.0, 0.0674], ["N", 0.1667, 0.3333, 0.0674], ["N", 0.3333, 0.6667, 0.0674], ["N", 0.3333, 0.1667, 0.0674], ["N", 0.5, 0.5, 0.0674], ["N", 0.6667, 0.8333, 0.0674], ["N", 0.5, 0.0, 0.0674], ["N", 0.6667, 0.3333, 0.0674], ["N", 0.8333, 0.6667, 0.0674], ["N", 0.8333, 0.1667, 0.0674], ["Ga", 0.0, 0.5, 0.1081], ["Ga", 0.1667, 0.8333, 0.1081], ["Ga", 0.0, 0.0, 0.1081], ["Ga", 0.1667, 0.3333, 0.1081], ["Ga", 0.3333, 0.6667, 0.1081], ["Ga", 0.3333, 0.1667, 0.1081], ["Ga", 0.5, 0.5, 0.1081], ["Ga", 0.6667, 0.8333, 0.1081], ["Ga", 0.5, 0.0, 0.1081], ["Ga", 0.6667, 0.3333, 0.1081], ["Ga", 0.8333, 0.6667, 0.1081], ["Ga", 0.8333, 0.1667, 0.1081], ["N", 0.1667, 0.6667, 0.1215], ["N", 0.3333, 1.0, 0.1215], ["N", 0.1667, 0.1667, 0.1215], ["N", 0.3333, 0.5, 0.1215], ["N", 0.5, 0.8333, 0.1215], ["N", 0.5, 0.3333, 0.1215], ["N", 0.6667, 0.6667, 0.1215], ["N", 0.8333, 1.0, 0.1215], ["N", 0.6667, 0.1667, 0.1215], ["N", 0.8333, 0.5, 0.1215], ["N", 0.0, 0.8333, 0.1215], ["N", 1.0, 0.3333, 0.1215], ["Ga", 0.1667, 0.6667, 0.1622], ["Ga", 0.3333, 1.0, 0.1622], ["Ga", 0.1667, 0.1667, 0.1622], ["Ga", 0.3333, 0.5, 0.1622], ["Ga", 0.5, 0.8333, 0.1622], ["Ga", 0.5, 0.3333, 0.1622], ["Ga", 0.6667, 0.6667, 0.1622], ["Ga", 0.8333, 1.0, 0.1622], ["Ga", 0.6667, 0.1667, 0.1622], ["Ga", 0.8333, 0.5, 0.1622], ["Ga", 0.0, 0.8333, 0.1622], ["Ga", 1.0, 0.3333, 0.1622], ["N", 0.0, 0.5, 0.1755], ["N", 0.1667, 0.8333, 0.1755], ["N", 0.0, 0.0, 0.1755], ["N", 0.1667, 0.3333, 0.1755], ["N", 0.3333, 0.6667, 0.1755], ["N", 0.3333, 0.1667, 0.1755], ["N", 0.5, 0.5, 0.1755], ["N", 0.6667, 0.8333, 0.1755], ["N", 0.5, 0.0, 0.1755], ["N", 0.6667, 0.3333, 0.1755], ["N", 0.8333, 0.6667, 0.1755], ["N", 0.8333, 0.1667, 0.1755], ["Ga", 0.0, 0.5, 0.2163], ["Ga", 0.1667, 0.8333, 0.2163], ["Ga", 0.0, 0.0, 0.2163], ["Ga", 0.1667, 0.3333, 0.2163], ["Ga", 0.3333, 0.6667, 0.2163], ["Ga", 0.3333, 0.1667, 0.2163], ["Ga", 0.5, 0.5, 0.2163], ["Ga", 0.6667, 0.8333, 0.2163], ["Ga", 0.5, 0.0, 0.2163], ["Ga", 0.6667, 0.3333, 0.2163], ["Ga", 0.8333, 0.6667, 0.2163], ["Ga", 0.8333, 0.1667, 0.2163], ["N", 0.1667, 0.6667, 0.2296], ["N", 0.3333, 1.0, 0.2296], ["N", 0.1667, 0.1667, 0.2296], ["N", 0.3333, 0.5, 0.2296], ["N", 0.5, 0.8333, 0.2296], ["N", 0.5, 0.3333, 0.2296], ["N", 0.6667, 0.6667, 0.2296], ["N", 0.8333, 1.0, 0.2296], ["N", 0.6667, 0.1667, 0.2296], ["N", 0.8333, 0.5, 0.2296], ["N", 0.0, 0.8333, 0.2296], ["N", 1.0, 0.3333, 0.2296], ["H", 0.3333, 1.0, 0.2508], ["H", 0.1667, 0.1667, 0.2508], ["H", 0.3333, 0.5, 0.2508], ["H", 0.5, 0.8333, 0.2508], ["H", 0.6667, 0.6667, 0.2508], ["H", 0.6667, 0.1667, 0.2508], ["H", 0.8333, 0.5, 0.2508], ["H", 0.0, 0.8333, 0.2508], ["H", 1.0, 0.3333, 0.2508], ["O", 0.8234, 0.25, 0.9672], ["O", 0.3608, 0.7018, 0.9636], ["O", 0.358, 0.1789, 0.9618], ["La", 0.0587, 0.7045, 0.7823], ["La", 0.0024, 0.176, 0.6518], ["La", 0.3404, 0.0685, 0.6577], ["O", 0.2571, 0.1668, 0.8156], ["O", 0.9998, 0.9892, 0.6233], ["La", 0.2446, 0.6726, 0.8664], ["La", 0.0283, 0.3987, 0.817], ["La", 0.2193, 0.6214, 0.6595], ["O", 0.7521, 0.2507, 0.7496], ["O", 0.1831, 0.6644, 0.9123], ["O", 0.2396, 0.3263, 0.7381], ["O", 0.7448, 0.0247, 0.6827], ["O", 0.3773, 0.9131, 0.8517], ["O", 0.3491, 0.3484, 0.9106], ["O", 0.1141, 0.8139, 0.6595], ["O", 0.6093, 0.0943, 0.8009], ["La", 0.3038, 0.8477, 0.7236], ["La", 0.6104, 0.79, 0.7015], ["O", 0.1913, 0.439, 0.8536], ["O", 0.0137, 0.5042, 0.6257], ["La", 0.0048, 0.992, 0.7242], ["La", 0.6742, 0.2141, 0.8671], ["La", 0.7857, 0.3727, 0.6449], ["O", 0.1832, 0.3425, 0.6237], ["O", 0.8965, 0.9497, 0.964], ["O", 0.806, 0.3788, 0.8331], ["O", 0.5073, 0.5435, 0.9582], ["O", 0.9358, 0.1452, 0.7392], ["O", 0.9003, 0.652, 0.8968], ["La", 0.6561, 0.8279, 0.8784], ["La", 0.9377, 0.4989, 0.928], ["La", 0.9699, 0.8359, 0.9289], ["O", 0.8377, 0.7508, 0.6821], ["O", 0.7326, 0.892, 0.8021], ["O", 0.5518, 0.9217, 0.7326], ["La", 0.6272, 0.1462, 0.706], ["La", 0.4412, 0.4918, 0.8356], ["O", 0.0269, 0.3495, 0.9118], ["O", 0.2818, 0.0508, 0.9104], ["O", 0.1671, 0.2827, 0.9597], ["O", 0.4956, 0.2462, 0.8597], ["O", 0.0686, 0.0943, 0.9182], ["La", 0.4268, 0.4452, 0.6354], ["O", 0.4893, 0.7871, 0.9116], ["O", 0.1524, 0.8463, 0.9603], ["O", 0.1105, 0.0622, 0.7692], ["La", 0.4809, 0.8617, 0.8116], ["O", 0.0791, 0.5049, 0.9644], ["O", 0.0732, 0.8172, 0.7366], ["O", 0.3027, 0.7774, 0.7753], ["Nb", 0.266, 0.2342, 0.779], ["Nb", 0.257, 0.1861, 0.931], ["O", 0.8329, 0.3906, 0.6932], ["La", 0.8367, 0.5994, 0.8472], ["O", 0.3771, 0.3109, 0.6796], ["O", 0.4143, 0.9651, 0.6195], ["O", 0.3622, 0.6502, 0.6228], ["Nb", 0.3245, 0.4123, 0.7022], ["La", 0.985, 0.363, 0.7283], ["Nb", 0.964, 0.8386, 0.652], ["O", 0.937, 0.1739, 0.8317], ["La", 0.251, 0.5032, 0.9357], ["O", 0.0424, 0.0022, 0.8593], ["O", 0.7322, 0.767, 0.9179], ["O", 0.5483, 0.9812, 0.9626], ["La", 0.6324, 0.5101, 0.9134], ["La", 0.287, 0.0587, 0.8579], ["O", 0.5865, 0.1681, 0.6602], ["O", 0.0621, 0.4895, 0.7715], ["O", 0.4059, 0.563, 0.6741], ["O", 0.4775, 0.6405, 0.7945], ["La", 0.9737, 0.9968, 0.8146], ["O", 0.6373, 0.4137, 0.618], ["O", 0.3867, 0.061, 0.7055], ["O", 0.7893, 0.0752, 0.891], ["O", 0.773, 0.8392, 0.7391], ["O", 0.6383, 0.5055, 0.813], ["O", 0.9114, 0.7603, 0.8086], ["O", 0.4435, 0.2802, 0.7684], ["La", 0.3475, 0.8841, 0.9344], ["O", 0.3423, 0.2083, 0.6216], ["O", 0.1263, 0.6122, 0.7102], ["O", 0.2374, 0.3779, 0.7942], ["La", 0.9055, 0.6194, 0.7137], ["O", 0.8776, 0.7001, 0.6238], ["La", 0.039, 0.2079, 0.8748], ["La", 0.8908, 0.1438, 0.9375], ["La", 0.7019, 0.6801, 0.779], ["O", 0.8269, 0.5645, 0.7592], ["O", 0.4129, 0.8245, 0.6795], ["La", 0.6027, 0.7902, 0.9522], ["O", 0.0761, 0.6308, 0.8309], ["O", 0.8315, 0.6254, 0.9578], ["O", 0.722, 0.362, 0.9032], ["O", 0.4609, 0.7067, 0.8493], ["O", 0.4587, 0.5711, 0.7262], ["O", 0.6774, 0.8213, 0.6233], ["O", 0.0545, 0.0215, 0.6751], ["La", 0.734, 0.0332, 0.7644], ["La", 0.3096, 0.5684, 0.7631], ["O", 0.1438, 0.3691, 0.6878], ["La", 0.6595, 0.3193, 0.7881], ["La", 0.5908, 0.9492, 0.6429], ["O", 0.6291, 0.5949, 0.8696], ["O", 0.8185, 0.1754, 0.6241]]}, "structure_after_r2scan": {"lattice_angstrom": [[9.567, 5.524, 0.0], [-9.567, 5.524, 0.0], [0.0, 0.0, 48.04]], "sites_fractional": [["Ga", 0.0048, 0.5027, 0.5874], ["Ga", 0.169, 0.8365, 0.5787], ["Ga", 0.9975, 0.9993, 0.5853], ["Ga", 0.1628, 0.3328, 0.5863], ["Ga", 0.3423, 0.6721, 0.5863], ["Ga", 0.3273, 0.1706, 0.5843], ["Ga", 0.5036, 0.5037, 0.5727], ["Ga", 0.6711, 0.8352, 0.5859], ["Ga", 0.485, 0.9997, 0.5839], ["Ga", 0.6578, 0.3443, 0.5839], ["Ga", 0.8358, 0.6651, 0.5862], ["Ga", 0.8292, 0.1701, 0.5857], ["N", 0.1718, 0.6692, 0.572], ["N", 0.3271, 0.007, 0.5686], ["N", 0.1605, 0.1672, 0.571], ["N", 0.332, 0.5002, 0.5705], ["N", 0.5041, 0.8392, 0.5712], ["N", 0.4923, 0.3312, 0.5677], ["N", 0.6735, 0.6705, 0.5703], ["N", 0.8339, 0.0045, 0.5714], ["N", 0.6589, 0.1711, 0.5727], ["N", 0.8376, 0.502, 0.5714], ["N", 0.9996, 0.834, 0.5707], ["N", 0.9993, 0.3357, 0.5717], ["Ga", 0.1668, 0.6652, 0.5305], ["Ga", 0.3337, 0.0019, 0.5288], ["Ga", 0.1654, 0.1667, 0.5308], ["Ga", 0.3291, 0.4993, 0.5295], ["Ga", 0.501, 0.8342, 0.5309], ["Ga", 0.4991, 0.33, 0.528], ["Ga", 0.6715, 0.6713, 0.5292], ["Ga", 0.8339, 0.0015, 0.531], ["Ga", 0.6661, 0.1671, 0.5312], ["Ga", 0.835, 0.5006, 0.531], ["Ga", 0.9992, 0.8342, 0.5299], ["Ga", 0.9995, 0.3333, 0.5312], ["N", 0.0, 0.5, 0.5167], ["N", 0.1667, 0.8333, 0.5167], ["N", 0.0, 0.0, 0.5167], ["N", 0.1667, 0.3333, 0.5167], ["N", 0.3333, 0.6667, 0.5167], ["N", 0.3333, 0.1667, 0.5167], ["N", 0.5, 0.5, 0.5167], ["N", 0.6667, 0.8333, 0.5167], ["N", 0.5, 0.0, 0.5167], ["N", 0.6667, 0.3333, 0.5167], ["N", 0.8333, 0.6667, 0.5167], ["N", 0.8333, 0.1667, 0.5167], ["Ga", 0.0, 0.5, 0.4759], ["Ga", 0.1667, 0.8333, 0.4759], ["Ga", 0.0, 0.0, 0.4759], ["Ga", 0.1667, 0.3333, 0.4759], ["Ga", 0.3333, 0.6667, 0.4759], ["Ga", 0.3333, 0.1667, 0.4759], ["Ga", 0.5, 0.5, 0.4759], ["Ga", 0.6667, 0.8333, 0.4759], ["Ga", 0.5, 0.0, 0.4759], ["Ga", 0.6667, 0.3333, 0.4759], ["Ga", 0.8333, 0.6667, 0.4759], ["Ga", 0.8333, 0.1667, 0.4759], ["N", 0.1667, 0.6667, 0.4626], ["N", 0.3333, 1.0, 0.4626], ["N", 0.1667, 0.1667, 0.4626], ["N", 0.3333, 0.5, 0.4626], ["N", 0.5, 0.8333, 0.4626], ["N", 0.5, 0.3333, 0.4626], ["N", 0.6667, 0.6667, 0.4626], ["N", 0.8333, 1.0, 0.4626], ["N", 0.6667, 0.1667, 0.4626], ["N", 0.8333, 0.5, 0.4626], ["N", 0.0, 0.8333, 0.4626], ["N", 1.0, 0.3333, 0.4626], ["Ga", 0.1667, 0.6667, 0.4219], ["Ga", 0.3333, 1.0, 0.4219], ["Ga", 0.1667, 0.1667, 0.4219], ["Ga", 0.3333, 0.5, 0.4219], ["Ga", 0.5, 0.8333, 0.4219], ["Ga", 0.5, 0.3333, 0.4219], ["Ga", 0.6667, 0.6667, 0.4219], ["Ga", 0.8333, 1.0, 0.4219], ["Ga", 0.6667, 0.1667, 0.4219], ["Ga", 0.8333, 0.5, 0.4219], ["Ga", 0.0, 0.8333, 0.4219], ["Ga", 1.0, 0.3333, 0.4219], ["N", 0.0, 0.5, 0.4085], ["N", 0.1667, 0.8333, 0.4085], ["N", 0.0, 0.0, 0.4085], ["N", 0.1667, 0.3333, 0.4085], ["N", 0.3333, 0.6667, 0.4085], ["N", 0.3333, 0.1667, 0.4085], ["N", 0.5, 0.5, 0.4085], ["N", 0.6667, 0.8333, 0.4085], ["N", 0.5, 0.0, 0.4085], ["N", 0.6667, 0.3333, 0.4085], ["N", 0.8333, 0.6667, 0.4085], ["N", 0.8333, 0.1667, 0.4085], ["Ga", 0.0, 0.5, 0.3678], ["Ga", 0.1667, 0.8333, 0.3678], ["Ga", 0.0, 0.0, 0.3678], ["Ga", 0.1667, 0.3333, 0.3678], ["Ga", 0.3333, 0.6667, 0.3678], ["Ga", 0.3333, 0.1667, 0.3678], ["Ga", 0.5, 0.5, 0.3678], ["Ga", 0.6667, 0.8333, 0.3678], ["Ga", 0.5, 0.0, 0.3678], ["Ga", 0.6667, 0.3333, 0.3678], ["Ga", 0.8333, 0.6667, 0.3678], ["Ga", 0.8333, 0.1667, 0.3678], ["N", 0.1667, 0.6667, 0.3545], ["N", 0.3333, 1.0, 0.3545], ["N", 0.1667, 0.1667, 0.3545], ["N", 0.3333, 0.5, 0.3545], ["N", 0.5, 0.8333, 0.3545], ["N", 0.5, 0.3333, 0.3545], ["N", 0.6667, 0.6667, 0.3545], ["N", 0.8333, 1.0, 0.3545], ["N", 0.6667, 0.1667, 0.3545], ["N", 0.8333, 0.5, 0.3545], ["N", 0.0, 0.8333, 0.3545], ["N", 1.0, 0.3333, 0.3545], ["H", 0.3333, 1.0, 0.3332], ["H", 0.1667, 0.1667, 0.3332], ["H", 0.3333, 0.5, 0.3332], ["H", 0.5, 0.8333, 0.3332], ["H", 0.6667, 0.6667, 0.3332], ["H", 0.6667, 0.1667, 0.3332], ["H", 0.8333, 0.5, 0.3332], ["H", 0.0, 0.8333, 0.3332], ["H", 1.0, 0.3333, 0.3332], ["Ga", 0.0123, 0.4965, 0.9993], ["Ga", 0.1633, 0.8324, 0.9985], ["Ga", 0.9849, 0.9893, 0.9987], ["Ga", 0.1652, 0.32, 0.9984], ["Ga", 0.3294, 0.6644, 0.0006], ["Ga", 0.3348, 0.1605, 0.9994], ["Ga", 0.4961, 0.4986, 0.996], ["Ga", 0.676, 0.8383, 0.0106], ["Ga", 0.5099, 0.9947, 0.998], ["Ga", 0.6699, 0.331, 0.0047], ["Ga", 0.8369, 0.6601, 0.9961], ["Ga", 0.8331, 0.18, 0.0006], ["N", 0.168, 0.6704, 0.014], ["N", 0.3397, 0.9958, 0.0119], ["N", 0.1629, 0.1528, 0.0125], ["N", 0.3301, 0.4938, 0.0121], ["N", 0.5018, 0.8283, 0.0149], ["N", 0.502, 0.3357, 0.0119], ["N", 0.6692, 0.6635, 0.0119], ["N", 0.835, 0.0127, 0.0155], ["N", 0.6614, 0.1629, 0.0149], ["N", 0.8398, 0.4962, 0.0125], ["N", 0.9946, 0.828, 0.0127], ["N", 0.0075, 0.3307, 0.0144], ["Ga", 0.1666, 0.6677, 0.0538], ["Ga", 0.334, 0.9988, 0.0528], ["Ga", 0.1657, 0.1649, 0.0532], ["Ga", 0.3322, 0.4986, 0.0529], ["Ga", 0.4973, 0.8329, 0.0551], ["Ga", 0.499, 0.3337, 0.0536], ["Ga", 0.667, 0.6622, 0.0538], ["Ga", 0.8371, 0.005, 0.0556], ["Ga", 0.6655, 0.1648, 0.0549], ["Ga", 0.8362, 0.5011, 0.0537], ["Ga", 0.9996, 0.8327, 0.0531], ["Ga", 0.0021, 0.3338, 0.054], ["N", 0.0, 0.5, 0.0674], ["N", 0.1667, 0.8333, 0.0674], ["N", 0.0, 0.0, 0.0674], ["N", 0.1667, 0.3333, 0.0674], ["N", 0.3333, 0.6667, 0.0674], ["N", 0.3333, 0.1667, 0.0674], ["N", 0.5, 0.5, 0.0674], ["N", 0.6667, 0.8333, 0.0674], ["N", 0.5, 0.0, 0.0674], ["N", 0.6667, 0.3333, 0.0674], ["N", 0.8333, 0.6667, 0.0674], ["N", 0.8333, 0.1667, 0.0674], ["Ga", 0.0, 0.5, 0.1081], ["Ga", 0.1667, 0.8333, 0.1081], ["Ga", 0.0, 0.0, 0.1081], ["Ga", 0.1667, 0.3333, 0.1081], ["Ga", 0.3333, 0.6667, 0.1081], ["Ga", 0.3333, 0.1667, 0.1081], ["Ga", 0.5, 0.5, 0.1081], ["Ga", 0.6667, 0.8333, 0.1081], ["Ga", 0.5, 0.0, 0.1081], ["Ga", 0.6667, 0.3333, 0.1081], ["Ga", 0.8333, 0.6667, 0.1081], ["Ga", 0.8333, 0.1667, 0.1081], ["N", 0.1667, 0.6667, 0.1215], ["N", 0.3333, 1.0, 0.1215], ["N", 0.1667, 0.1667, 0.1215], ["N", 0.3333, 0.5, 0.1215], ["N", 0.5, 0.8333, 0.1215], ["N", 0.5, 0.3333, 0.1215], ["N", 0.6667, 0.6667, 0.1215], ["N", 0.8333, 1.0, 0.1215], ["N", 0.6667, 0.1667, 0.1215], ["N", 0.8333, 0.5, 0.1215], ["N", 0.0, 0.8333, 0.1215], ["N", 1.0, 0.3333, 0.1215], ["Ga", 0.1667, 0.6667, 0.1622], ["Ga", 0.3333, 1.0, 0.1622], ["Ga", 0.1667, 0.1667, 0.1622], ["Ga", 0.3333, 0.5, 0.1622], ["Ga", 0.5, 0.8333, 0.1622], ["Ga", 0.5, 0.3333, 0.1622], ["Ga", 0.6667, 0.6667, 0.1622], ["Ga", 0.8333, 1.0, 0.1622], ["Ga", 0.6667, 0.1667, 0.1622], ["Ga", 0.8333, 0.5, 0.1622], ["Ga", 0.0, 0.8333, 0.1622], ["Ga", 1.0, 0.3333, 0.1622], ["N", 0.0, 0.5, 0.1755], ["N", 0.1667, 0.8333, 0.1755], ["N", 0.0, 0.0, 0.1755], ["N", 0.1667, 0.3333, 0.1755], ["N", 0.3333, 0.6667, 0.1755], ["N", 0.3333, 0.1667, 0.1755], ["N", 0.5, 0.5, 0.1755], ["N", 0.6667, 0.8333, 0.1755], ["N", 0.5, 0.0, 0.1755], ["N", 0.6667, 0.3333, 0.1755], ["N", 0.8333, 0.6667, 0.1755], ["N", 0.8333, 0.1667, 0.1755], ["Ga", 0.0, 0.5, 0.2163], ["Ga", 0.1667, 0.8333, 0.2163], ["Ga", 0.0, 0.0, 0.2163], ["Ga", 0.1667, 0.3333, 0.2163], ["Ga", 0.3333, 0.6667, 0.2163], ["Ga", 0.3333, 0.1667, 0.2163], ["Ga", 0.5, 0.5, 0.2163], ["Ga", 0.6667, 0.8333, 0.2163], ["Ga", 0.5, 0.0, 0.2163], ["Ga", 0.6667, 0.3333, 0.2163], ["Ga", 0.8333, 0.6667, 0.2163], ["Ga", 0.8333, 0.1667, 0.2163], ["N", 0.1667, 0.6667, 0.2296], ["N", 0.3333, 1.0, 0.2296], ["N", 0.1667, 0.1667, 0.2296], ["N", 0.3333, 0.5, 0.2296], ["N", 0.5, 0.8333, 0.2296], ["N", 0.5, 0.3333, 0.2296], ["N", 0.6667, 0.6667, 0.2296], ["N", 0.8333, 1.0, 0.2296], ["N", 0.6667, 0.1667, 0.2296], ["N", 0.8333, 0.5, 0.2296], ["N", 0.0, 0.8333, 0.2296], ["N", 1.0, 0.3333, 0.2296], ["H", 0.3333, 1.0, 0.2508], ["H", 0.1667, 0.1667, 0.2508], ["H", 0.3333, 0.5, 0.2508], ["H", 0.5, 0.8333, 0.2508], ["H", 0.6667, 0.6667, 0.2508], ["H", 0.6667, 0.1667, 0.2508], ["H", 0.8333, 0.5, 0.2508], ["H", 0.0, 0.8333, 0.2508], ["H", 1.0, 0.3333, 0.2508], ["O", 0.8213, 0.2422, 0.9658], ["O", 0.3548, 0.696, 0.9633], ["O", 0.3589, 0.1737, 0.9616], ["La", 0.0747, 0.7174, 0.7817], ["La", 0.9933, 0.1651, 0.6534], ["La", 0.3387, 0.0631, 0.6579], ["O", 0.2999, 0.208, 0.8188], ["O", 0.005, 0.9893, 0.6236], ["La", 0.2617, 0.6846, 0.8672], ["La", 0.0499, 0.412, 0.8173], ["La", 0.2202, 0.6168, 0.6595], ["O", 0.7607, 0.2492, 0.7479], ["O", 0.1718, 0.6587, 0.9118], ["O", 0.265, 0.2984, 0.7378], ["O", 0.7546, 0.0306, 0.6818], ["O", 0.4304, 0.9575, 0.8542], ["O", 0.3219, 0.3252, 0.9081], ["O", 0.1071, 0.8043, 0.6609], ["O", 0.6369, 0.1115, 0.8037], ["La", 0.3139, 0.8454, 0.7227], ["La", 0.6362, 0.7983, 0.7026], ["O", 0.2047, 0.4504, 0.8556], ["O", 0.0153, 0.5057, 0.6254], ["La", 0.0482, 0.0232, 0.7272], ["La", 0.6861, 0.1963, 0.8612], ["La", 0.7865, 0.3724, 0.645], ["O", 0.1792, 0.3384, 0.6244], ["O", 0.884, 0.9341, 0.9657], ["O", 0.8258, 0.3895, 0.8317], ["O", 0.4944, 0.5277, 0.9583], ["O", 0.9663, 0.1626, 0.7465], ["O", 0.8715, 0.6239, 0.8966], ["La", 0.6519, 0.8258, 0.8759], ["La", 0.9246, 0.4812, 0.9279], ["La", 0.9587, 0.8207, 0.9284], ["O", 0.8244, 0.7357, 0.6799], ["O", 0.7478, 0.9029, 0.8033], ["O", 0.5663, 0.9228, 0.7322], ["La", 0.6306, 0.1474, 0.7054], ["La", 0.4495, 0.4938, 0.8326], ["O", 0.0183, 0.333, 0.9135], ["O", 0.2743, 0.0428, 0.9112], ["O", 0.1749, 0.2806, 0.9607], ["O", 0.5176, 0.2892, 0.8654], ["O", 0.0539, 0.0808, 0.9206], ["La", 0.4242, 0.4386, 0.6358], ["O", 0.4718, 0.7606, 0.9091], ["O", 0.1535, 0.8493, 0.9609], ["O", 0.1447, 0.0574, 0.774], ["La", 0.4951, 0.8738, 0.8101], ["O", 0.0752, 0.502, 0.9644], ["O", 0.0891, 0.8273, 0.7355], ["O", 0.3176, 0.7855, 0.7746], ["Nb", 0.2928, 0.241, 0.7798], ["Nb", 0.243, 0.1746, 0.9324], ["O", 0.836, 0.3944, 0.6926], ["La", 0.8476, 0.6035, 0.846], ["O", 0.388, 0.3062, 0.6789], ["O", 0.4053, 0.9549, 0.6188], ["O", 0.3689, 0.6538, 0.6226], ["Nb", 0.3298, 0.4008, 0.7024], ["La", 0.9891, 0.3699, 0.7288], ["Nb", 0.9609, 0.8332, 0.652], ["O", 0.9578, 0.1889, 0.8329], ["La", 0.2417, 0.4945, 0.9351], ["O", 0.0724, 0.0192, 0.8588], ["O", 0.7529, 0.8153, 0.9159], ["O", 0.5526, 0.9723, 0.9617], ["La", 0.6026, 0.4436, 0.9025], ["La", 0.3142, 0.0855, 0.8602], ["O", 0.5855, 0.1643, 0.6593], ["O", 0.0731, 0.4993, 0.7713], ["O", 0.3925, 0.5469, 0.6732], ["O", 0.4954, 0.6527, 0.7915], ["La", 0.9911, 0.0103, 0.8152], ["O", 0.6396, 0.4157, 0.6177], ["O", 0.3886, 0.0592, 0.7054], ["O", 0.7863, 0.0766, 0.8858], ["O", 0.8011, 0.8559, 0.7384], ["O", 0.6553, 0.5128, 0.8117], ["O", 0.9266, 0.7719, 0.8088], ["O", 0.4674, 0.2793, 0.7697], ["La", 0.3407, 0.8746, 0.9347], ["O", 0.3432, 0.2035, 0.6213], ["O", 0.134, 0.6113, 0.7093], ["O", 0.2547, 0.3865, 0.7922], ["La", 0.9188, 0.6326, 0.7125], ["O", 0.8816, 0.6993, 0.6229], ["La", 0.0589, 0.2182, 0.8759], ["La", 0.8544, 0.1133, 0.9339], ["La", 0.722, 0.6937, 0.7791], ["O", 0.8434, 0.5725, 0.7583], ["O", 0.4146, 0.8246, 0.6785], ["La", 0.5939, 0.764, 0.9496], ["O", 0.0995, 0.6469, 0.831], ["O", 0.8347, 0.6238, 0.9589], ["O", 0.7226, 0.3212, 0.9027], ["O", 0.4615, 0.7108, 0.8456], ["O", 0.4609, 0.5664, 0.7246], ["O", 0.6862, 0.8297, 0.623], ["O", 0.0485, 0.0114, 0.6764], ["La", 0.7513, 0.0396, 0.7645], ["La", 0.3223, 0.5749, 0.7618], ["O", 0.14, 0.3433, 0.6915], ["La", 0.6874, 0.3352, 0.7866], ["La", 0.5853, 0.943, 0.6429], ["O", 0.6288, 0.5975, 0.8673], ["O", 0.8185, 0.1745, 0.6239]]}, "definitions": "The barrier for holes is the channel's valence edge less the insulator's, and that for electrons is the insulator's conduction edge less the channel's. By our own rule, the glass's valence edge passes over one filled level for every 20 anions, which in oxides usually puts it 0.2 to 0.7 eV under the highest, and with nitrogen can put it further. Its conduction edge passes over up to as many empty levels that are spread over fewer than ten atoms.", "run_times": ["r²SCAN and HSE06 on the channel's crystal (4 atoms): 11 s on 16 vCPUs (Intel Xeon).", "melt, quench and vibrations of the glass with PET-MAD, 6 runs (94 atoms): 1,575 to 2,378 s each on 4 vCPUs (AMD EPYC).", "r²SCAN relaxation of the glass in the DFT code, 6 runs (94 atoms): 323 to 930 s each on 16 vCPUs (Intel Xeon).", "levels of the glass in the DFT code, once with HSE06 and twice with dielectric-dependent PBE0, 6 runs (94 atoms): 277 to 584 s each on 16 vCPUs (AMD EPYC, Intel Xeon).", "melt and quench of the insulator on the channel with PET-MAD, 10 runs (276 atoms): 1,076 to 1,831 s each on 16 vCPUs (AMD EPYC).", "r²SCAN relaxation of the stack in the DFT code, 10 runs (366 atoms): 473 to 1,380 s each on 16 vCPUs (AMD EPYC, Intel Xeon)."]}